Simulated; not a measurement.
{"formula": "KEuW2O8", "space_group": "C2/c", "property": "Mössbauer parameters", "of": {"nucleus": "151Eu"}, "method": {"name": "r²SCAN", "program": "dft", "known_error": "In our tests its isomer shifts missed 26 measured ones by 1.3 mm/s on average, of a range of 14."}, "notes": ["The parameters are for atoms at rest. Velocities are for the γ ray of 21.54 keV. The coupling is eQVzz, for the ground level's tabulated quadrupole moment Q of +903 mb (Stone, IAEA, INDC(NDS)-0833, 2021).", "The isomer shift is against EuF₃, from the density at the nucleus by a straight line that is fitted to the measured shifts of 26 sites. It spreads the shifts of Eu(II) about half as widely again as they are measured. For Eu(III) it has held only in oxides and a fluoride. Beside Cl and Br, r²SCAN left that ion partly divalent, and its shift 4 mm/s too low. We haven't compared this nucleus's calculated couplings with measured ones.", "Spin–orbit coupling is left out, which can move the gradients at and beside Eu and W. In our tests it moved some heavy elements' by next to nothing, and Bi's in Bi₂Se₃ by over half.", "The gradients are those of the magnetic state, whose order, uneven filling of the orbitals or slight distortion can give a site a gradient or an asymmetry that the structure's symmetry forbids.", "The line was fitted to shifts from −13.6 to +0.8 mm/s, so one outside that range may be further off.", "The remaining notes are on the crystal's structure and ground state.", "r²SCAN puts Eu's filled 4f levels too high, which narrows the gap of a compound of divalent Eu or closes it, and its volume can be 5% too small. It also binds trivalent Eu too weakly, by about 0.6 eV for each Eu atom beyond its usual error, in our test against measurement.", "Beside the open 4f shell of trivalent Ce, Eu or Yb, the gap in r²SCAN usually opens at the 4f levels, and was 4 to 8 times too narrow in our tests on five oxides.", "r²SCAN can choose the wrong magnetic order, or give one to a crystal that really has none."], "caution": "The crystal's structure or ground state is in some doubt; see the notes after the results.", "structure": {"cell": {"a": 10.771, "b": 10.515, "c": 7.597, "beta": 130.9}, "sites": [["K", "4e", 0, 0.202, 0.25], ["Eu", "4e", 0, 0.7727, 0.25], ["W", "8f", 0.1952, 0.5007, 0.7352], ["O", "8f", 0.0235, 0.3933, 0.9725], ["O", "8f", 0.1289, 0.0805, 0.6877], ["O", "8f", 0.19, 0.4271, 0.4425], ["O", "8f", 0.2266, 0.1559, 0.131]], "relaxed_in": "r²SCAN", "starting_structure": "a calculated one from the Materials Project"}, "values": {"sites": {"Eu": {"isomer_shift_mm_per_s": 1.9, "quadrupole_coupling_mm_per_s": null}}}, "ground_state": {"method": "r²SCAN", "program": "dft", "energy_above_hull_meV_per_atom": 0, "magnetic_order": "antiferromagnetic"}, "notes_on_the_results": {"notes": ["At Eu the calculation gives a quadrupole coupling eQVzz of +12.86 mm/s, from Vzz = +10.2 at 46° to its shortest bond (to O) and η = 0.18, with Vzz in 10²¹ V/m².", "No quadrupole coupling is given as a value, since the f shell isn't half full, and this calculation can't be relied on for which of its orbitals are filled.", "No hyperfine field is given, since in our tests at Eu and Gd its contact part was 3 to 8 times the whole measured field.", "The remaining notes are on the crystal's structure and ground state.", "Its Eu has a moment of about 6 μB, which marks it as trivalent, or nearly so. The real trivalent ion has no moment in its ground state, since its orbital moment, which is left out here, cancels its spin. r²SCAN also puts its one empty majority-spin 4f level at or just above the Fermi level, which closes any real gap or makes it far too narrow.", "In its magnetic order, a distortion strains the crystal by up to 0.7% and shifts atoms by up to 0.06 Å, which is averaged out in the structure that is given."]}, "run_times": {"this_property": ["r²SCAN single point with electric field gradients (48 atoms, 64 k-points, spin-polarised): 2.9 min on 16 vCPUs (AMD EPYC)."]}}